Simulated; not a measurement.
{"formula": "NbMoS4", "space_group": "Pm", "property": "electric field gradients and quadrupole couplings", "method": {"name": "r²SCAN+rVV10", "program": "dft", "known_error": "In our tests on 74 crystals, none a known magnet or with a U, 83 quadrupole couplings lay typically 10% from the measured ones, but small ones can be far off, and in four salts with nearly degenerate d orbitals Fe's Mössbauer splittings were mostly 1.6 to 3 times too large."}, "notes": ["The gradients are for atoms at rest. Vzz is the tensor's principal value of largest size. A coupling is the size of eQVzz/h, for the isotope's tabulated quadrupole moment Q (Stone, IAEA, INDC(NDS)-0833, 2021). A site's number counts its element's sites in the structure's order.", "The gradients are those of the magnetic state, whose order, uneven filling of the orbitals or slight distortion can give a site a gradient or an asymmetry that the structure's symmetry forbids. Where it makes a site's atoms differ, the largest is given. An NQR line leaves out the hyperfine field of that order, which would split it.", "The remaining notes are on the crystal's structure and ground state.", "r²SCAN+rVV10 can choose the wrong magnetic order, or give one to a crystal that really has none."], "caution": "The crystal's structure or ground state is in some doubt; see the notes after the results.", "values": {"sites": {"Nb": {"Vzz_1e21_V_per_m2": -6.64, "asymmetry": 0.13, "Vzz_axis": "at 50° to its shortest bond (to S)", "isotope": "93Nb", "quadrupole_coupling_size_MHz": 51.4, "highest_NQR_line_MHz": 8.56}, "Mo": {"Vzz_1e21_V_per_m2": -6.8, "asymmetry": 0.1, "isotope": "95Mo", "quadrupole_coupling_size_MHz": 3.62, "highest_NQR_line_MHz": 1.08}, "S1": {"Vzz_1e21_V_per_m2": -5.51, "asymmetry": 0.59, "isotope": "33S", "quadrupole_coupling_size_MHz": 9.25, "highest_NQR_line_MHz": 4.89}, "S2": {"Vzz_1e21_V_per_m2": -5.78, "asymmetry": 0.58, "isotope": "33S", "quadrupole_coupling_size_MHz": 9.7, "highest_NQR_line_MHz": 5.11}, "S3": {"Vzz_1e21_V_per_m2": 3.87, "asymmetry": 0.73, "isotope": "33S", "quadrupole_coupling_size_MHz": 6.49, "highest_NQR_line_MHz": 3.52}, "S4": {"Vzz_1e21_V_per_m2": 3.81, "asymmetry": 0.67, "isotope": "33S", "quadrupole_coupling_size_MHz": 6.39, "highest_NQR_line_MHz": 3.43}}}, "structure": {"cell": {"a": 5.665, "b": 3.268, "c": 6.349, "beta": 107.42}, "sites": [["Nb", "1a", 0, 0, 0], ["Mo", "1b", 0.4888, 0.5, 0.9996], ["S", "1a", 0.5717, 0, 0.7485], ["S", "1a", 0.7401, 0, 0.2505], ["S", "1b", 0.0777, 0.5, 0.7407], ["S", "1b", 0.2514, 0.5, 0.2578]], "relaxed_in": "r²SCAN+rVV10", "starting_structure": "a calculated one from the Materials Project"}, "ground_state": {"method": "r²SCAN+rVV10", "program": "dft", "energy_above_hull_meV_per_atom": 13, "magnetic_order": "antiferromagnetic"}, "notes_on_the_results": {"notes": ["By Löwdin's projections, Nb's d orbitals hold 4.07 electrons, and dxy + dx²−y² − (dxz + dyz)/2 − dz² is +0.05, with z along the axis of Vzz. These counts move charge from anions to cations, so they compare only between sites with like neighbours, and to about 0.03 electron. A positive imbalance makes Vzz more positive, but uneven p orbitals, which aren't counted, often outweigh it.", "The remaining notes are on the crystal's structure and ground state.", "In r²SCAN+rVV10, a gap as narrow as this crystal's is often half the real one, or less."]}, "run_times": {"this_property": ["r²SCAN+rVV10 single point with electric field gradients (12 atoms, 400 k-points, spin-polarised): 44 s on 16 vCPUs (AMD EPYC).", "r²SCAN+rVV10 single point (12 atoms, 400 k-points, spin-polarised): 54 s on 16 vCPUs (AMD EPYC).", "Together these used 26 vCPU-minutes."]}}